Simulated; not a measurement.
{"formula": "RhIr2Pd", "space_group": "R-3m", "property": "relaxed structure and formation energy", "method": {"name": "r²SCAN", "program": "our DFT code", "known_error": "On alloys and other crystals with few anions or none in our tests, it missed measured formation enthalpies by 0.05 eV per atom and volumes by 1.5% on average. Its competing phases and elements may have used any of our builds. Put on one zero, their energies agreed within 0.13 meV per atom in nine of ten, but about one magnetic run in fifty ended in another state."}, "notes": ["A learned potential took the relaxation's first steps, and DFT finished it. No distortion of lower symmetry was looked for, except any that an order of spins or orbitals brings, so the crystal may be unstable against one.", "The values with spin–orbit coupling rest on a further run, with no atom moved. All the others leave it out. In our tests on six compounds, our DFT code and VASP differed by 0.01 eV per atom on average in the coupling's effect on the formation energy.", "The hull is built from a list of measured and predicted phases of these elements, in the same method. Most of those were relaxed by a learned potential and then loosely by DFT, which in a few left the potential's cell as it was.", "In our tests the cohesive energies of 22 transition metals missed by 0.4 eV per atom on average, and a compound carries its elements' errors in proportion.", "The states at the Fermi level are averaged over about 0.1 eV.", "The formation energy is relative to fcc Rh, fcc Ir and fcc Pd (ferromagnetic in r²SCAN, unlike the real metal; the moments lower that metal by about 10 meV per Pd atom).", "Our list of phases has no other structure of this formula, so none was compared."], "structure": {"cell": {"a": 2.719, "c": 26.635}, "sites": [["Rh", "3a", 0, 0, 0], ["Ir", "6c", 0, 0, 0.2521], ["Pd", "3b", 0, 0, 0.5]], "relaxed_in": "r²SCAN", "before_relaxation": {"source": "a calculated one from the Alexandria database", "space_group": "R-3m", "cell": {"a": 2.745, "c": 26.839}, "sites": [["Rh", "3a", 0, 0, 0], ["Ir", "6c", 0, 0, 0.2518], ["Pd", "3b", 0, 0, 0.5]]}}, "values": {"formation_energy_eV_per_atom": 0.047, "energy_above_hull_meV_per_atom": 67, "cohesive_energy_eV_per_atom": 5.9, "band_gap_eV": 0.0, "states_at_fermi_level_per_eV_per_atom": 1.24, "unenhanced_sommerfeld_coefficient_mJ_per_K2_per_mol_of_atoms": 2.92, "density_g_per_cm3": 17.34, "volume_Å3_per_atom": 14.21, "magnetic_order": "none", "formation_energy_with_spin_orbit_eV_per_atom": 0.032, "band_gap_with_spin_orbit_eV": 0.0, "states_at_fermi_level_with_spin_orbit_per_eV_per_atom": 1.24, "dimensions_of_bonding": 3, "is_polar": false, "nearest_neighbours_Å": {"Rh–Ir": 2.67, "Pd–Pd": 2.72}, "neighbours": {"Rh": "6 Ir at 2.67 Å and 6 Rh at 2.72 Å [cuboctahedron]", "Ir": "3 Rh at 2.67 Å, 6 Ir at 2.72 Å and 3 Pd at 2.76 Å [cuboctahedron]", "Pd": "6 Pd at 2.72 Å and 6 Ir at 2.76 Å [cuboctahedron]"}, "lowest_mixture_of_other_formulas": [{"formula": "RhIr2", "space_group": "Immm", "share_of_atoms": 0.75, "formation_energy_eV_per_atom": -0.027, "structure_is_from": "Alexandria"}, {"formula": "Pd", "share_of_atoms": 0.25}], "energy_above_that_mixture_meV_per_atom": 67}, "notes_on_the_results": {"notes": ["No lower state came from starting with parallel or opposed spins."]}, "run_times": {"relaxation_and_ground_state": ["The learned potential PET-MAD, first guess at the structure, which DFT may not use (4 atoms): 14 s on 4 vCPUs (Intel Xeon).", "Our DFT code, r²SCAN single point, 11 runs: from 3 s (4 atoms, 675 k-points, light settings) to 17 s (8 atoms, 361 k-points, spin-polarised, light settings) on 4 vCPUs, summing to 1.7 min.", "Our DFT code, r²SCAN single point, 4 runs (8 atoms, 392 k-points, spin-polarised, light settings): 7 to 11 s each on 16 vCPUs, summing to 34 s.", "Our DFT code, r²SCAN relaxation (4 atoms, 784 k-points, 5 steps): 19 s on 4 vCPUs (Intel Xeon).", "Our DFT code, r²SCAN relaxation (4 atoms, 3,456 k-points, 5 steps): 8 s on 16 vCPUs (AMD EPYC).", "Our DFT code, r²SCAN single point with band energies (4 atoms, 784 k-points, bands at 338 k-points): 19 s on 4 vCPUs (Intel Xeon).", "Our DFT code, r²SCAN single point with density of states (4 atoms, 2,646 k-points): 22 s on 4 vCPUs (Intel Xeon).", "Our DFT code, r²SCAN+SOC single point with density of states (4 atoms, 2,646 k-points): 16 s on 16 vCPUs (AMD EPYC).", "Together these used 27 vCPU-minutes."]}}